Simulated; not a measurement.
{"material": "amorphous SiO₂/largely crystalline HfO₂ with an oxide layer of 75% Sm and 25% Ti", "family": "dipole layers between amorphous silica and largely crystalline hafnia", "design": {"dopant": "Ti", "codopant": "Sm", "share": 75}, "added_cations_1e14_per_cm2": {"Sm": 5.44, "Ti": 1.81}, "method": "Learned potentials made this structure. NEP89 quenched the two films, and PET-MAD relaxed them, and then, with every mass set to 25 u, melted the middle of the stack at 5000 K, held it at 3200 K for 4.5 ps, cooled it to 1400 K in 9 ps and then to 100 K, and relaxed it. r²SCAN in our DFT code at 500 eV (PAW, Γ point, dipole correction) then relaxed it for up to 12 steps, towards 0.12 eV/Å. Atoms tagged 0 stayed where the potentials put them, and those tagged 2 moved as one body. The undoped stacks' and crystalline oxides' values were calculated beforehand in our DFT code, with the same PAW files. A threshold shift is the vacuum step of a blank, which is the same stack with a layer of HfO₂, less this stack's. The learned potential is poor for open 4f shells, so it melted Y in place of Sm, and only the DFT relaxation tells the two apart. There Sm is trivalent, with its 4f electrons held in the core, so their levels are left out of the gap.", "check_against_measurements": "This method missed its check: for six elements, differences between mean shifts were 0.32 V off, where 0.25 was allowed and predicting no change gives 0.44. That supports a large change's direction, and not its size. The other quantities are unchecked. No measured shift was compared for Sm. Measured with Ti alone, in other stacks: about +0.25 V for 1 nm of its oxide (Maeng et al., Applied Physics Letters 96, 082905, 2010).", "limits": "There is no silicon channel, gate metal or fixed charge, and the layer was put at the interface by hand. The potentials have no explicit long-range electrostatics. PET-MAD's energies favour large dipoles more than r²SCAN's do, so it probably exaggerates differences between layers. The slab's free faces can set its gap. The melt's height is fixed by an assumed volume for each oxide, which the added thickness mostly repeats.", "note": "This is one small glass. Its step scatters from glass to glass by 0.6 to 1.2 V, depending on the layer, so only the mean of many is a prediction. A state's shares are as our DFT code divides it among the atoms, and another division would give other shares.", "caution": "Some of these results are doubtful; see the notes after them.", "zero_of_the_shifts": "The blank only adds HfO₂ to HfO₂, which should shift nothing, yet its vacuum step lies 0.26 ± 0.05 V from that of the stack with no layer, for an unknown cause. So the zero of these shifts is unsure by about that much, and those from the blank were mostly more negative than the measured ones.", "threshold_shift_of_all_cells_V": {"mean": -0.375, "standard_error": 0.073, "cells": 128, "mean_from_the_stack_with_no_layer": -0.11}, "r2SCAN": {"vacuum_step_hafnia_less_silica_eV": -1.679, "slab_gap_eV": 2.978, "highest_filled_state_shares": {"O": 0.94, "Si": 0.04, "Hf": 0.0, "Sm": 0.02, "Ti": 0.0}, "lowest_empty_state_shares": {"O": 0.2, "Si": 0.0, "Hf": 0.05, "Sm": 0.0, "Ti": 0.74}, "threshold_shift_V": 0.218, "largest_force_left_eV_per_angstrom": 0.309, "dopants": {"Sm": {"effective_coordination_number": 5.91, "oxygen_bond_angstrom": 2.343, "share_of_its_oxygens_on_Si": 0.44, "share_of_its_oxygens_on_Hf": 0.62}, "Ti": {"effective_coordination_number": 4.66, "oxygen_bond_angstrom": 1.893, "share_of_its_oxygens_on_Si": 0.1, "share_of_its_oxygens_on_Hf": 0.8}}, "Si_O_Si_bridges": 42, "oxygens_on_one_Si": 12, "O_O_bonds": 0}, "structure_from_the_learned_potentials": {"cell_angstrom": [10.5, 10.5, 29.0], "elements": "O Si O O O O O O O O O O O Si Si Si O O Si Si O O O O Si Si O Si Si O Si O Si O O O O Si O Si Si O O O Si O O O O O Si O O O O O O O Si O Si O Si O O Si Si Si Si O O O Hf O O Hf Hf O O O O O O O O O O O O Hf O O O Hf O Hf O O O O O O Hf O Hf O O Hf Hf Hf O O Hf O O O Hf Hf O O O O Hf O Hf Hf O Hf O Hf O Hf O O Hf Hf O O O Hf O O O Hf Sm O O O O O Ti Sm O O O Sm Sm O O Ti O O Sm Sm O", "tags": "011001110001000011001101111100011001001110000010100101100001111000110011111211222221112122211112112122211122112122221122112121221122211222111212111111111111111111111", "positions_angstrom": [[9.02, 7.674, 5.957], [8.748, 7.932, 11.973], [3.242, 7.684, 10.73], [6.569, 7.898, 8.567], [5.704, 0.952, 7.609], [4.023, 9.281, 12.671], [10.099, 0.811, 14.011], [2.491, 1.482, 9.957], [7.184, 9.766, 6.019], [5.627, 4.313, 5.391], [6.888, 3.154, 7.276], [1.081, 3.027, 11.645], [9.786, 10.264, 5.917], [10.114, 6.482, 6.295], [3.222, 9.884, 6.237], [6.782, 3.162, 5.648], [6.957, 5.685, 13.8], [5.283, 8.208, 18.258], [4.653, 4.762, 6.657], [9.652, 3.538, 5.932], [5.687, 5.689, 10.189], [2.03, 7.714, 13.279], [3.261, 10.345, 7.789], [5.806, 2.941, 9.658], [7.59, 4.306, 13.232], [1.951, 7.802, 9.693], [1.778, 9.431, 9.558], [9.98, 0.03, 12.656], [9.175, 4.836, 8.554], [6.327, 1.685, 5.157], [5.993, 0.391, 6.085], [7.058, 10.047, 10.06], [4.396, 0.309, 13.006], [0.166, 2.249, 5.79], [3.303, 5.57, 6.232], [0.189, 2.712, 16.611], [5.41, 5.811, 7.623], [2.508, 6.942, 6.649], [7.347, 8.782, 12.402], [5.88, 4.168, 10.764], [7.756, 8.804, 9.258], [2.224, 7.022, 8.242], [3.272, 8.268, 6.157], [9.987, 6.098, 7.887], [8.67, 9.215, 6.448], [1.891, 0.118, 5.616], [8.595, 7.964, 10.338], [4.352, 3.371, 7.493], [8.505, 0.617, 11.937], [10.084, 5.055, 5.485], [0.534, 0.724, 6.319], [9.758, 4.334, 9.984], [1.067, 7.062, 5.938], [3.149, 1.272, 12.494], [7.298, 3.964, 11.586], [8.748, 9.251, 8.069], [8.274, 3.358, 5.076], [9.363, 3.619, 7.515], [5.638, 2.512, 8.082], [4.785, 4.054, 11.935], [7.096, 10.231, 11.684], [4.492, 6.752, 12.847], [3.961, 5.108, 12.861], [4.597, 10.316, 5.517], [0.81, 0.624, 7.949], [6.348, 6.304, 8.823], [1.9, 1.649, 11.501], [3.337, 7.864, 12.327], [2.168, 0.381, 8.839], [7.698, 5.417, 8.818], [9.907, 8.947, 12.544], [0.781, 7.018, 10.423], [0.049, 7.641, 18.119], [4.733, 0.437, 14.582], [3.821, 0.529, 19.826], [1.952, 0.671, 23.492], [2.109, 9.874, 19.823], [9.141, 6.215, 17.969], [3.701, 7.069, 23.923], [3.701, 9.876, 23.864], [7.2, 9.878, 23.872], [7.203, 1.82, 23.922], [3.702, 4.627, 23.869], [0.328, 7.89, 16.17], [7.209, 3.515, 20.309], [3.691, 8.604, 20.308], [8.942, 4.674, 21.916], [1.132, 5.157, 14.775], [8.95, 7.395, 22.108], [8.951, 0.673, 23.494], [5.45, 9.922, 21.91], [5.5, 3.327, 18.352], [6.959, 3.144, 14.18], [5.402, 9.769, 19.61], [3.65, 7.407, 15.771], [1.952, 5.921, 23.496], [2.052, 8.522, 18.258], [7.472, 0.362, 15.462], [8.94, 9.922, 21.91], [0.16, 9.016, 20.122], [7.199, 4.629, 23.877], [5.45, 4.673, 21.915], [5.453, 0.672, 23.495], [7.039, 5.906, 19.469], [5.524, 6.719, 14.815], [3.775, 5.857, 19.274], [3.701, 1.817, 23.922], [0.202, 3.258, 22.396], [1.698, 7.0, 15.143], [1.957, 4.877, 19.853], [1.949, 4.669, 21.913], [9.282, 1.151, 18.801], [3.703, 8.507, 22.393], [1.952, 2.143, 22.104], [5.452, 7.394, 22.11], [1.949, 9.918, 21.909], [3.557, 7.291, 17.837], [8.99, 5.092, 19.709], [0.199, 9.877, 23.861], [0.202, 7.069, 23.922], [1.821, 3.592, 18.342], [9.048, 3.602, 18.476], [0.202, 8.506, 22.392], [0.591, 0.611, 11.589], [7.202, 3.263, 22.399], [8.727, 9.929, 19.784], [7.203, 7.071, 23.924], [3.702, 3.258, 22.396], [0.27, 3.52, 20.267], [5.456, 4.704, 19.824], [0.203, 1.818, 23.921], [8.95, 5.924, 23.499], [5.454, 2.145, 22.11], [8.893, 8.814, 18.13], [7.431, 2.315, 18.633], [5.452, 5.922, 23.5], [8.952, 2.146, 22.108], [0.2, 4.628, 23.867], [6.983, 0.624, 19.681], [1.735, 4.027, 16.303], [3.657, 3.516, 20.301], [1.951, 7.392, 22.106], [3.42, 3.002, 16.318], [7.201, 8.512, 22.396], [7.219, 7.277, 17.683], [2.496, 5.187, 12.361], [4.334, 4.88, 14.428], [9.178, 3.808, 13.2], [9.126, 6.491, 12.461], [6.324, 8.355, 15.677], [0.161, 2.407, 18.523], [3.594, 2.111, 18.418], [5.809, 0.563, 12.177], [5.345, 0.322, 17.554], [7.169, 8.684, 20.262], [8.791, 2.125, 15.152], [0.48, 5.481, 11.817], [1.456, 1.043, 18.816], [0.4, 6.162, 19.737], [5.94, 10.225, 15.864], [5.905, 5.761, 16.529], [1.996, 5.932, 17.181], [9.437, 2.682, 11.321], [5.556, 3.615, 15.909], [7.372, 2.656, 16.72]]}, "structure_after_r2SCAN": {"cell_angstrom": [10.5, 10.5, 29.0], "elements": "O Si O O O O O O O O O O O Si Si Si O O Si Si O O O O Si Si O Si Si O Si O Si O O O O Si O Si Si O O O Si O O O O O Si O O O O O O O Si O Si O Si O O Si Si Si Si O O O Hf O O Hf Hf O O O O O O O O O O O O Hf O O O Hf O Hf O O O O O O Hf O Hf O O Hf Hf Hf O O Hf O O O Hf Hf O O O O Hf O Hf Hf O Hf O Hf O Hf O O Hf Hf O O O Hf O O O Hf Sm O O O O O Ti Sm O O O Sm Sm O O Ti O O Sm Sm O", "tags": "011001110001000011001101111100011001001110000010100101100001111000110011111211222221112122211112112122211122112122221122112121221122211222111212111111111111111111111", "positions_angstrom": [[9.02, 7.674, 5.957], [8.675, 7.821, 11.933], [3.312, 7.726, 10.583], [6.569, 7.898, 8.567], [5.704, 0.952, 7.609], [3.995, 9.19, 12.683], [10.392, 0.497, 13.989], [2.507, 1.482, 9.953], [7.184, 9.766, 6.019], [5.627, 4.313, 5.391], [6.888, 3.154, 7.276], [1.112, 2.939, 11.733], [9.786, 10.264, 5.917], [10.114, 6.482, 6.295], [3.222, 9.884, 6.237], [6.782, 3.162, 5.648], [6.865, 5.39, 13.962], [5.291, 8.26, 17.927], [4.653, 4.762, 6.657], [9.652, 3.538, 5.932], [5.667, 5.667, 10.171], [2.044, 7.496, 13.045], [3.261, 10.345, 7.789], [5.828, 2.909, 9.653], [7.642, 4.214, 13.109], [1.935, 7.81, 9.664], [1.762, 9.443, 9.55], [10.06, -0.134, 12.6], [9.175, 4.836, 8.554], [6.327, 1.685, 5.157], [5.993, 0.391, 6.085], [7.18, 10.055, 10.084], [4.402, 0.216, 12.973], [0.166, 2.249, 5.79], [3.303, 5.57, 6.232], [0.324, 2.538, 16.283], [5.41, 5.811, 7.623], [2.508, 6.942, 6.649], [7.309, 8.705, 12.38], [5.933, 4.154, 10.722], [7.77, 8.777, 9.253], [2.224, 7.022, 8.242], [3.272, 8.268, 6.157], [9.987, 6.098, 7.887], [8.67, 9.215, 6.448], [1.891, 0.118, 5.616], [8.534, 7.839, 10.303], [4.352, 3.371, 7.493], [8.528, 0.536, 12.083], [10.084, 5.055, 5.485], [0.534, 0.724, 6.319], [9.826, 4.353, 9.945], [1.067, 7.062, 5.938], [3.148, 1.171, 12.49], [7.399, 4.03, 11.448], [8.748, 9.251, 8.069], [8.274, 3.358, 5.076], [9.363, 3.619, 7.515], [5.638, 2.512, 8.082], [4.95, 3.965, 11.982], [7.126, 10.182, 11.715], [4.585, 6.702, 12.661], [3.978, 5.077, 12.658], [4.597, 10.316, 5.517], [0.81, 0.624, 7.949], [6.348, 6.304, 8.823], [1.913, 1.57, 11.498], [3.385, 7.788, 12.174], [2.168, 0.381, 8.839], [7.698, 5.417, 8.818], [9.906, 8.801, 12.395], [0.769, 7.065, 10.428], [0.148, 7.454, 17.886], [4.79, 0.354, 14.537], [3.894, 0.289, 19.509], [2.054, 0.387, 23.177], [2.217, 9.599, 19.502], [9.24, 6.022, 17.738], [3.803, 6.786, 23.609], [3.803, 9.593, 23.55], [7.302, 9.595, 23.557], [7.305, 1.536, 23.608], [3.804, 4.343, 23.555], [0.389, 7.661, 15.942], [7.261, 3.218, 19.988], [3.812, 8.375, 20.039], [9.043, 4.39, 21.601], [1.138, 5.017, 14.397], [9.052, 7.111, 21.794], [9.052, 0.389, 23.18], [5.552, 9.638, 21.596], [5.582, 3.2, 17.99], [7.011, 2.893, 13.821], [5.524, 9.632, 19.407], [3.68, 7.539, 15.465], [2.054, 5.638, 23.182], [2.176, 8.209, 17.995], [7.582, 0.174, 15.104], [9.042, 9.638, 21.595], [0.264, 8.754, 19.83], [7.301, 4.346, 23.563], [5.552, 4.39, 21.6], [5.554, 0.388, 23.181], [7.149, 5.65, 19.247], [5.448, 6.748, 14.67], [3.859, 5.632, 19.006], [3.803, 1.534, 23.607], [0.304, 2.974, 22.082], [1.784, 6.827, 14.935], [2.077, 4.608, 19.55], [2.051, 4.385, 21.599], [9.326, 0.923, 18.398], [3.805, 8.223, 22.078], [2.054, 1.859, 21.79], [5.554, 7.111, 21.796], [2.051, 9.634, 21.594], [3.776, 7.028, 17.497], [9.099, 4.817, 19.403], [0.301, 9.593, 23.547], [0.304, 6.786, 23.607], [1.911, 3.429, 17.95], [9.11, 3.35, 18.165], [0.304, 8.223, 22.077], [0.576, 0.543, 11.477], [7.303, 2.979, 22.084], [8.855, 9.758, 19.489], [7.305, 6.787, 23.61], [3.804, 2.974, 22.081], [0.388, 3.238, 19.939], [5.544, 4.47, 19.518], [0.305, 1.534, 23.606], [9.052, 5.64, 23.185], [5.556, 1.861, 21.795], [9.045, 8.677, 17.826], [7.437, 2.025, 18.292], [5.554, 5.639, 23.185], [9.054, 1.862, 21.793], [0.302, 4.344, 23.552], [7.14, 0.426, 19.588], [1.873, 3.833, 15.88], [3.758, 3.252, 19.985], [2.053, 7.108, 21.792], [3.5, 2.75, 15.875], [7.303, 8.228, 22.081], [7.303, 7.196, 17.565], [2.681, 5.149, 11.833], [4.055, 4.943, 14.279], [9.24, 3.746, 13.095], [8.927, 6.377, 12.485], [6.448, 8.255, 15.456], [0.245, 2.19, 18.171], [3.684, 1.886, 18.026], [5.787, 0.472, 12.114], [5.772, 0.396, 17.415], [7.301, 8.418, 19.878], [8.954, 1.98, 14.869], [0.523, 5.448, 11.898], [1.499, 0.797, 18.526], [0.543, 5.891, 19.416], [6.102, 10.126, 15.693], [5.516, 5.843, 16.497], [2.271, 5.697, 16.704], [9.471, 2.572, 11.152], [5.642, 3.562, 15.538], [7.454, 2.52, 16.4]]}, "notes_on_the_results": {"known_limit": "Where our DFT code holds a lanthanide's 4f shell in the core, it uses pslibrary's PAW files with an added f projector. That projector was set by agreement with VASP, so a repeat in VASP isn't wholly independent. "}, "run_times": ["melt and quench of 2 cells with the learned potential PET-MAD, 64 runs (165 atoms): 2,816 to 5,030 s each on 4 vCPUs (AMD EPYC, Intel Xeon).", "r²SCAN relaxation in our DFT code, 128 runs (165 atoms): 167 to 1,316 s each on 16 vCPUs (AMD EPYC, Intel Xeon).", "HSE06 single point in our DFT code, 4 runs (165 atoms): 504 to 948 s each on 16 vCPUs (AMD EPYC, Intel Xeon)."]}